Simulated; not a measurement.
{"reaction": "InH2(tBu) → InH + isobutane", "what": "Reductive elimination of H–tBu from (tert-butyl)dihydridoindium, in the gas", "ligands": {"tBu": "tert-butyl"}, "about": "Each species is calculated as one uncharged molecule in vacuum, in its lowest form found, whatever its form in a real solid, liquid or vapour. Molecules are chosen to fill series, and some have never been made.", "series": ["Reductive elimination of H–tBu from MH2(tBu), in the gas", "Reductive elimination of H–X from InH2X, in the gas"], "method": {"program": "The DFT code, in Gaussian basis sets, with all electrons and scalar relativity (X2C).", "structures": "Shapes, conformers and spins were searched with the learned potential OrbMol-v2. The lowest few of each spin were then relaxed in PBE0-D3(BJ), which also gave the harmonic vibrations. That used x2c-TZVPPall on C and H, and the energies' basis on other atoms.", "energies": "Single points on those structures, each with a search for lower electronic states, in x2c-TZVPPall (quadruple zeta from K on) with added diffuse functions, and with no counterpoise correction. Open shells are unrestricted, and so is a singlet where that lowers it. Each species has the spin that is lowest in ωB97M-V, which is the main method. ωB97M(2) is a double hybrid.", "CCSD(T)": "On restricted Hartree–Fock orbitals, in x2c-TZVPPall, plus MP2's change on going to x2c-QZVPPall with added diffuse functions. Hf to Hg instead have cc-pwCVTZ-PP and cc-pwCVQZ-PP, with core potentials. The valence is correlated, with any shells just under it, and the rest is frozen. It isn't extrapolated to a complete basis.", "thermal_terms": "An ideal gas at 1 bar, of rigid rotors with PBE0-D3(BJ)'s unscaled harmonic vibrations. The entropy of modes under about 100 cm⁻¹ is damped by Grimme's formula. Only one conformer counts, so entropies and free energies of floppy molecules are rough. All the methods share these terms, and the spin–orbit shift.", "charges_and_bond_orders": "Intrinsic charges and spin populations come from the DFT code's own form of intrinsic atomic orbitals, and bond orders are Wiberg–Mayer indices in similar orbitals.", "spin_orbit_coupling": "Its shift is that of self-consistent two-component PBE0, in a triple-zeta basis with spin–orbit core potentials on heavy atoms. A light degenerate radical has its first-order lowering instead, and a free F, Cl or Br atom has its hydride's shift plus that lowering (an atom's from the DFT code's built-in PBE atom)."}, "check_against_measurements": "This reaction counts as unchecked, as the check had too few cases like it. On 16 measured enthalpies of reductive elimination (of H2, CH4, SiH4 or a halogen, mostly from groups 13 and 14), ωB97M-V is off by a mean of 11 kJ/mol (3.7%), and passes the marks that were set beforehand.", "check_of_the_search": "Of 139 random reactions that were searched again, with 2.5 times the effort and other random starts, 0 of 263 species and 2 of 32 saddles came out over 4 kJ/mol lower. The largest fall in a barrier was 41 kJ/mol (13%). The reaction enthalpies moved by a mean of 0.1 kJ/mol (0.04%). That leaves out 1 whose repeat hadn't ended.", "doubts": ["Some of these results are doubtful; see the notes after them."], "products_less_reactants": {"enthalpy_at_298_K_kJ_per_mol": {"ωB97M-V": -35.9, "PBE0-D3(BJ)": -37.0, "r²SCAN-D4": -31.7, "ωB97M(2)": -38.8, "CCSD(T)": -46.9}, "agreement": "The 5 values agree on its sign. They span 15 kJ/mol, or 42% of ωB97M-V's.", "its_parts_kJ_per_mol": {"ωB97M-V electronic energy": -45.9, "spin–orbit shift": 0.3, "PBE0-D3(BJ) zero-point energy": 9.4, "heating to 298 K": 0.3}, "PBE0-D3(BJ)_entropy_at_298_K_J_per_mol_K": 117, "ωB97M-V_Gibbs_energy_at_1_bar_kJ_per_mol": {"298 K": -71, "500 K": -95, "700 K": -118}, "D3(BJ)_dispersion's_part_of_PBE0's_value_kJ_per_mol": 9.9}, "barrier": {"path": "One step, in the reactant's spin, in which a hydrogen moves from the centre to the ligand, which leaves. No other mechanism was searched, and one may be faster.", "search": "It's the lowest found in 16 tries with the learned potential OrbMol-v2, refined in ωB97M-V. It was followed downhill to both sides in ωB97M-V too.", "check_against_measurements": "This reaction counts as unchecked, as the check had too few cases like it. A check on 9 measured activation energies (of β-hydride elimination from alkyls of B, Al and Ga, and of the decay of SiH4, Si2H6 and GeH4) missed its marks, as only 5 gave a saddle in PBE0. With ωB97M-V added for such saddles, 9 of the same cases give one, and ωB97M-V is off by a mean of 10 kJ/mol (6.3%), and most on Si2H6, whose saddle lies under its products. Its changes between like molecules are 83% off, and too few are clear for a verdict.", "notes": ["PBE0-D3(BJ) gave no saddle here that could be followed down to both sides, so for this barrier the structures and vibrations of the saddle and the reactants are ωB97M-V's."], "from_the_separate_reactants_to_the_saddle_without_tunnelling": {"enthalpy_at_298_K_kJ_per_mol": {"ωB97M-V": 202.2, "PBE0-D3(BJ)": 179.0, "r²SCAN-D4": 160.7, "ωB97M(2)": 210.0, "CCSD(T)": 187.3}, "agreement": "The 5 values agree on its sign. They span 49 kJ/mol, or 24% of ωB97M-V's.", "its_parts_kJ_per_mol": {"ωB97M-V electronic energy": 210.7, "spin–orbit shift": 0.1, "ωB97M-V zero-point energy": -9.9, "heating to 298 K": 1.2}, "ωB97M-V_entropy_at_298_K_J_per_mol_K": 13, "ωB97M-V_Gibbs_energy_at_1_bar_kJ_per_mol": {"298 K": 198, "500 K": 196, "700 K": 195}, "D3(BJ)_dispersion's_part_of_PBE0's_value_kJ_per_mol": -1.3}, "saddle_in_ωB97M-V_with_PBE0's_charges_and_orders": {"imaginary_wavenumber_cm⁻¹": 485, "breaking": [{"bond": "In–H", "length_Å": 1.757, "order": 0.84}, {"bond": "In–C", "length_Å": 3.133, "order": 0.21}], "forming": [{"bond": "C–H", "length_Å": 2.313, "order": 0.07}], "moving_hydrogen's_intrinsic_charge_e": -0.14, "centre's_intrinsic_charge_e": 0.25, "atoms_Å": "In 0.000 0.000 0.000; H 0.241 0.313 -1.712; H 1.444 -0.248 0.972; C 3.039 1.629 -1.619; C 1.641 2.149 -1.581; C 1.032 2.604 -2.865; C 1.126 2.783 -0.340; H 3.745 2.432 -1.879; H 3.347 1.216 -0.660; H 3.153 0.855 -2.380; H 1.418 3.595 -3.143; H 1.261 1.923 -3.685; H -0.053 2.692 -2.787; H 1.727 2.543 0.536; H 0.072 2.500 -0.130; H 1.073 3.875 -0.432"}}, "rates": {"method": "Transition-state theory for this one path, with no tunnelling or recrossing. It's capped where the step or its reverse would outrun the collisions of hard spheres 5 Å across. It's the forward rate alone, in the high-pressure limit, so a small molecule at a reactor's pressure can be far slower, and a surface far faster. The rates aren't checked against measurements, and an error of 10 kJ/mol changes one 8-fold at 300 °C. The methods share their entropies, whose error can be tenfold too, and isn't in the spread.", "200 °C": {"log10_of_the_rate_per_s": {"ωB97M-V": -8.7, "PBE0-D3(BJ)": -6.1, "r²SCAN-D4": -4.1, "ωB97M(2)": -9.6, "CCSD(T)": -7.1}, "spread_across_methods_in_powers_of_ten": 5.4, "in_ωB97M-V": {"set_by": "the saddle", "ΔH_kJ_per_mol": 202, "log10_of_the_prefactor_of_exp(−ΔH/RT)_per_s": 13.6}}, "300 °C": {"log10_of_the_rate_per_s": {"ωB97M-V": -4.8, "PBE0-D3(BJ)": -2.6, "r²SCAN-D4": -1.0, "ωB97M(2)": -5.5, "CCSD(T)": -3.4}, "spread_across_methods_in_powers_of_ten": 4.5, "in_ωB97M-V": {"set_by": "the saddle", "ΔH_kJ_per_mol": 201, "log10_of_the_prefactor_of_exp(−ΔH/RT)_per_s": 13.6}}, "400 °C": {"log10_of_the_rate_per_s": {"ωB97M-V": -2.0, "PBE0-D3(BJ)": -0.2, "r²SCAN-D4": 1.2, "ωB97M(2)": -2.6, "CCSD(T)": -0.8}, "spread_across_methods_in_powers_of_ten": 3.8, "in_ωB97M-V": {"set_by": "the saddle", "ΔH_kJ_per_mol": 201, "log10_of_the_prefactor_of_exp(−ΔH/RT)_per_s": 13.6}}}, "species": [{"species": "InH2(tBu)", "name": "(tert-butyl)dihydridoindium", "formula": "C4H11In", "spin": "singlet", "starts_relaxed": {"by the learned potential": 24, "by DFT, until clearly higher": 1}, "in_PBE0-D3(BJ)": {"bonds_to_the_centre": [{"ligand": "H", "count": 2, "distances_Å": {"In–H": 1.736}, "bond_order": 0.92, "relaxed_force_constant_N_per_m": 179, "ligand's_intrinsic_charge_e": -0.18}, {"ligand": "tBu", "count": 1, "distances_Å": {"In–C": 2.194}, "bond_order": 0.8, "relaxed_force_constant_N_per_m": 167, "ligand's_intrinsic_charge_e": -0.26}], "angles_degrees": {"C–In–H": [119, 121], "H–In–H": [120]}, "centre's_charge_e": {"intrinsic": 0.63, "Bader": 1.12}, "dipole_moment_D": 0.74, "highest_filled_level_eV": -6.58, "orbital_gap_eV": 4.99, "zero_point_energy_kJ_per_mol": 344.6, "entropy_at_298_K_J_per_mol_K": 383, "strongest_harmonic_infrared_bands_[cm⁻¹,km/mol]": [[498, 118], [593, 240], [1768, 558], [2990, 192], [3065, 44]], "atoms_Å": "In 0.000 0.000 0.000; H -0.880 -0.959 -1.148; H 0.182 -0.566 1.632; C 2.429 1.646 -0.730; C 0.932 1.899 -0.585; C 0.367 2.394 -1.907; C 0.700 2.940 0.502; H 2.942 2.578 -1.008; H 2.884 1.296 0.201; H 2.655 0.915 -1.513; H 0.862 3.329 -2.206; H 0.517 1.674 -2.715; H -0.704 2.602 -1.846; H 1.093 2.621 1.470; H -0.361 3.174 0.632; H 1.204 3.881 0.237"}}, {"species": "InH", "name": "indium monohydride", "formula": "HIn", "spin": "singlet", "spins_tried": ["singlet", "triplet"], "starts_relaxed": {"by the learned potential": 14, "by DFT, until clearly higher": 2}, "in_PBE0-D3(BJ)": {"bonds_to_the_centre": [{"ligand": "H", "count": 1, "distances_Å": {"In–H": 1.851}, "bond_order": 0.94, "relaxed_force_constant_N_per_m": 124, "ligand's_intrinsic_charge_e": -0.24}], "centre's_charge_e": {"intrinsic": 0.24, "Bader": 0.5}, "dipole_moment_D": 0.8, "highest_filled_level_eV": -5.7, "orbital_gap_eV": 3.95, "zero_point_energy_kJ_per_mol": 8.7, "entropy_at_298_K_J_per_mol_K": 208, "strongest_harmonic_infrared_bands_[cm⁻¹,km/mol]": [[1454, 933]], "atoms_Å": "In 0.000 0.000 0.000; H -0.971 0.899 1.295"}}, {"species": "isobutane", "name": "isobutane", "formula": "C4H10", "smiles": "CC(C)C", "spin": "singlet"}], "notes_on_the_results": {"doubts": ["In ωB97M-V, the saddle is a mixture of spins (⟨S²⟩ is 0.78, against 0.00 for a pure singlet), and its energy isn't corrected for that.", "The DFT code warned of the saddle in CCSD(T) (other roots), so that method's value is less sure."]}, "run_times": ["search over shapes, conformers and spins, with the learned potential OrbMol-v2, 3 runs (2 to 16 atoms): 8 to 46 s each on 4 vCPUs (AMD EPYC).", "PBE0-D3(BJ) relaxations and vibrations, in the DFT code (16 atoms): 108 s on 8 vCPUs (AMD EPYC).", "single points in four functionals, with PBE0's charges and bond orders, in the DFT code, 3 runs (16 atoms): 98 to 189 s each on 8 vCPUs (AMD EPYC).", "PBE0-D3(BJ) relaxations and vibrations, in the DFT code, 2 runs (2 to 14 atoms): 30 to 44 s each on 4 vCPUs (AMD EPYC).", "single points in four functionals, with PBE0's charges and bond orders, in the DFT code, 2 runs (2 to 14 atoms): 29 to 52 s each on 4 vCPUs (AMD EPYC).", "PBE0 single points without and with spin–orbit coupling, in the DFT code, 5 runs (2 to 16 atoms): 4 to 97 s each on 4 vCPUs (AMD EPYC).", "CCSD(T) in a triple-zeta basis, and MP2 in a quadruple-zeta one, in the DFT code, 4 runs (14 to 16 atoms): 26 to 145 s each on 16 vCPUs (AMD EPYC).", "CCSD(T) in a triple-zeta basis, and MP2 in a quadruple-zeta one, in the DFT code (2 atoms): 6 s on 4 vCPUs (AMD EPYC).", "search for the saddle point, with the learned potential OrbMol-v2 (16 atoms): 179 s on 4 vCPUs (AMD EPYC).", "PBE0-D3(BJ) saddle search and vibrations, in the DFT code (16 atoms): 163 s on 8 vCPUs (AMD EPYC).", "ωB97M-V saddle search, relaxations and vibrations, in the DFT code (16 atoms): 1,826 s on 8 vCPUs (AMD EPYC)."]}